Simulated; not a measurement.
{"formula": "Ti5Ni4Ir", "space_group": "P4/mmm", "property": "orbital make-up of the electronic states", "method": {"name": "r²SCAN, with Löwdin's projections of the states", "program": "our DFT code", "known_error": "In our tests on 61 crystals, our DFT code and VASP agreed within 0.05 eV on a centre and 1 point on a share nine times in ten, but another choice of orbitals often changes a share by 10 to 60% of itself, and typically moves a centre by 0.1 eV, or by 0.3 for an early metal's d and 0.7 for a metal's p."}, "notes": ["Our DFT code projects the states on free atoms' orbitals, made orthogonal by Löwdin's method, and our own script averages over energy, so counts and shares are approximate.", "A shell's centre is the mean energy of the middle 80% of its filled states, over all its element's atoms, and its marks are the means around their 10% and 90% points. Its count includes its share of the bonds, so a formally empty shell has one too.", "Energies are from the Fermi level, and states are counted down to −12 eV, or −17 for Ti 3d. A shell may have gaps between its marks, so its centre is a mean and needn't be a level. Weight in a distant band can pull a mark far out, and the centre too.", "Densities of states are of both spins, and are converged to about 5%, except beside narrow peaks and in dips. Those at the Fermi level are averaged over about 0.1 eV, so beside a steep edge they take in its tail.", "The rest of the states lies in shells that aren't named, such as most elements' outer s, or in no orbital, as between the atoms. Most metals' empty p shells aren't projected on, so their neighbours' counts and shares take in part of that weight.", "These states are calculated without spin–orbit coupling, which would split Ir 5d.", "The remaining notes are on the crystal's structure and ground state.", "r²SCAN can give a metal moments that are too large, or that the real one lacks, and can choose the wrong order."], "caution": "The crystal's structure or ground state is in some doubt; see the notes after the results.", "values": {"filled_shells": {"Ti 3d": {"electrons_per_atom": 2.9, "centre_eV": -2.4, "lower_mark_eV": -4.6, "upper_mark_eV": -0.3}, "Ni 3d": {"electrons_per_atom": 8.8, "centre_eV": -2.49, "lower_mark_eV": -3.6, "upper_mark_eV": -1.1}, "Ir 5d": {"electrons_per_atom": 7.9, "centre_eV": -4.08, "lower_mark_eV": -5.7, "upper_mark_eV": -2.2}}, "states_at_the_fermi_level_per_eV_per_atom": 0.78, "mean_states_per_eV_per_atom_in_ranges_from_the_fermi_level": {"−1.5 to 0 eV": 0.71, "−0.3 to 0 eV": 0.91, "0 to 0.3 eV": 0.96, "0 to 1.5 eV": 1.33}, "shares_at_the_fermi_level_percent": {"Ti 3d": 57, "Ni 3d": 26, "Ir 5d": 3, "the rest": 14}, "states_at_the_fermi_level_per_eV_per_atom_of_its_element": {"Ti 3d": 0.88, "Ni 3d": 0.51, "Ir 5d": 0.2}}, "structure": {"cell": {"a": 2.963, "c": 15.661}, "sites": [["Ti", "1a", 0, 0, 0], ["Ti", "2g", 0, 0, 0.1976], ["Ti", "2g", 0, 0, 0.3932], ["Ni", "2h", 0.5, 0.5, 0.089], ["Ni", "2h", 0.5, 0.5, 0.3059], ["Ir", "1d", 0.5, 0.5, 0.5]], "relaxed_in": "r²SCAN", "starting_structure": "a calculated one from the Alexandria database"}, "ground_state": {"method": "r²SCAN", "program": "our DFT code", "energy_above_hull_meV_per_atom": 67, "magnetic_order": "antiferromagnetic", "kind_of_order_is_decided_in_this_method": false}, "notes_on_the_results": {"notes": ["Within 1.5 eV of the Fermi level the density of states, per eV and atom and averaged over about 0.1 eV, is highest (1.70) at +0.60 eV. Within 1.5 eV of the Fermi level it is lowest (0.33) at −1.25 eV.", "The remaining notes are on the crystal's structure and ground state.", "The magnetic order is undecided, since the lowest states are too close to rank with confidence."]}, "run_times": {"this_property": ["Our DFT code, r²SCAN single point with density of states (10 atoms, 432 k-points, 2,420-point k-mesh for the density of states, spin-polarised): 92 s on 16 vCPUs (AMD EPYC)."]}}